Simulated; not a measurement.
{"formula": "EuMnO3", "space_group": "Pnma", "property": "magnetic ordering temperature, exchange couplings and magnons", "method": {"name": "r²SCAN+U (U = 5.4 eV on Eu and 1.7 eV on Mn) linear response, with a classical Monte Carlo", "program": "The DFT code and UppASD 6.0.2", "known_error": "Our tests had too few crystals with such spins to give its error."}, "notes": ["The spins are turned slightly, with all the electrons free to relax, and the energy is mapped on E = −Σ J e·e over pairs of unit vectors, so a positive J favours parallel spins.", "The response is on a k-mesh of 567 points, with 212 empty bands and a smearing of 0.1 eV.", "The Curie–Weiss temperature is much rougher than an ordering temperature, and can have the wrong sign where couplings compete.", "The remaining notes are on the crystal's structure and ground state.", "r²SCAN can make the volume of a compound of divalent Eu 5% too small. It also binds trivalent Eu too weakly, by about 0.6 eV for each Eu atom beyond its usual error, in our test against measurement.", "r²SCAN+U can choose the wrong magnetic order, or give one to a crystal that really has none."], "caution": "Some of these results are doubtful; see the notes after them.", "values": {"curie_temperature_K": null}, "structure": {"cell": {"a": 5.463, "b": 7.689, "c": 5.417}, "sites": [["Eu", "4c", 0.037, 0.25, 0.4944], ["Mn", "4a", 0, 0, 0], ["O", "4c", 0.4858, 0.25, 0.5696], ["O", "8d", 0.2091, 0.5359, 0.71]], "relaxed_in": "r²SCAN+U (U = 1.7 eV on Mn)", "starting_structure": "a measured one from the Crystallography Open Database"}, "measured": ["The measured magnetic order of its Mn atoms is antiferromagnetic, in a canted A-type pattern, at 3 K, by neutron diffraction, on a powder (Deng et al., RSC Advances, 2017).", "The measured Néel temperature of its Mn atoms is about 51 K, by heat capacity and magnetisation, on a single crystal (quoted by Yang et al., RSC Advances, 2016).", "A real order can be non-collinear, or repeat over a longer distance than any of the few arrangements that are calculated."], "ground_state": {"method": "r²SCAN+U", "program": "dft", "energy_above_hull_meV_per_atom": 0, "magnetic_order": "ferromagnetic"}, "notes_on_the_results": {"notes": ["None of the figures below is given as a value, since its Eu has the moment of the trivalent ion, whose real orbital moment cancels its spin, so that the real crystal may lack the model's spins on Eu.", "An oxide or a halide without a gap is often a false metal, whose couplings can be far from the real crystal's.", "In this calculation it is a metal. Its spins are Eu 6.26 and Mn 3.73 μB, with what they induce around them.", "The chief couplings in meV, each with the first atom's number of such neighbours: Eu–Mn +0.03 (2 at 3.18 Å), +0.8 (2 at 3.30 Å), +1.5 (2 at 3.35 Å), +2.0 (2 at 3.51 Å); Eu–Eu +0.15 (2 at 3.80 Å); Mn–Mn +29.1 (6 at 3.85 Å), +0.6 (8 at 5.44 Å), +4.2 (6 at 7.69 Å).", "All of one atom's couplings add up to: Eu +12.9, Mn +218 meV. The model fades them out between 7 and 14 Å, and each sum is of the faded ones, though the chief couplings are given whole.", "In the model this order is stable against every small turn, so no spiral, canting or other order lies lower.", "In a classical Monte Carlo (UppASD) it orders at 607 K, against 806 K in mean field. The Curie–Weiss temperature is +252 K.", "Magnons, by UppASD's linear spin-wave theory without anisotropy: their band is 194 meV wide, and the stiffness D of ħω = Dq² is 154 meV Å². That is an exchange stiffness A of 11 pJ/m. The higher magnons would be broadened by the electrons' spin flips.", "The remaining notes are on the crystal's structure and ground state.", "Its cell's a ends 7% shorter than in the measured structure from which it began, which is beyond the usual error.", "Its Eu has a moment of about 6 μB, which marks it as trivalent, or nearly so. The real trivalent ion has no moment in its ground state, since its orbital moment, which is left out here, cancels its spin. r²SCAN+U also puts its one empty majority-spin 4f level at or just above the Fermi level, which closes any real gap or makes it far too narrow.", "r²SCAN puts europium's filled 4f states too high, which often closes a gap, and then makes its magnetic order unreliable. In that functional the crystal's electrons nearly fill whole bands, so the real one may well be a semiconductor."]}, "run_times": {"this_property": ["r²SCAN+U single point (20 atoms, 72 k-points, spin-polarised, light settings): 29 s on 4 vCPUs (AMD EPYC).", "r²SCAN+U single point with exchange couplings (20 atoms, 567 k-points, spin-polarised): 89 min on 32 vCPUs (AMD EPYC).", "UppASD, classical Heisenberg Monte Carlo temperature scan with the model's ground state and spin waves (8 spins and 1,632 couplings per cell, supercells of some thousands of spins): 51 s on 16 vCPUs (AMD EPYC).", "Together these used 48 vCPU-hours."]}}